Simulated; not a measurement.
{"formula": "RbNa2VO4", "space_group": "I-42m", "property": "band gap", "method": {"name": "HSE06, without phonons or spin–orbit coupling, but for the values that name the coupling", "program": "dft"}, "notes": ["Coordinates of k are in the reciprocal axes of the conventional cell."], "values": {"band_gap_eV": 5.49, "gap_type": "indirect, but nearly direct", "valence_top_at": "zone-boundary point k = (0.5, 0.5, 0)", "conduction_bottom_at": "zone-boundary point k = (0, 0, 1)", "least_direct_gap_eV": 5.52, "least_direct_gap_at": "zone-boundary point k = (0, 0, 1)", "band_gap_with_spin_orbit_eV": 5.49}, "structure": {"cell": {"a": 5.791, "c": 7.457}, "sites": [["Rb", "2a", 0, 0, 0], ["Na", "4d", 0, 0.5, 0.25], ["V", "2b", 0, 0, 0.5], ["O", "8i", 0.1715, 0.1715, 0.3673]], "relaxed_in": "r²SCAN", "starting_structure": "a calculated one from the Alexandria database"}, "ground_state": {"method": "r²SCAN", "program": "dft", "energy_above_hull_meV_per_atom": 8, "band_gap_eV": 4.25, "magnetic_order": "none"}, "notes_on_the_results": {"notes": ["Spin–orbit coupling doesn't change the gap in r²SCAN on this structure, and so is taken not to change HSE06's."], "on_the_method": {"known_error": "In our tests on 35 oxides of early transition metals to which it gave over 4 eV, HSE06's gap was always wider than the measured one, mostly an edge of absorption, by 1.0 eV on average."}}, "run_times": {"this_property": ["HSE06 single point with band energies (8 atoms, 75 k-points, bands at 4 k-points): 10 s on 16 vCPUs (AMD EPYC).", "r²SCAN+SOC single point with band energies (8 atoms, 75 k-points, with a search for the band edges over many further k-points): 17 s on 16 vCPUs (Intel Xeon).", "Together these used 7.2 vCPU-minutes.", "Of these, the runs added for a study of the band edges with spin–orbit coupling (methods run: r²SCAN+SOC) used 4.5 vCPU-minutes.", "A calculation may also rest on runs that weren't added for it."]}}